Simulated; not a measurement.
{"formula": "Rb2Na3ReO6", "space_group": "C2/m", "property": "relaxed structure and formation energy", "method": {"name": "r²SCAN", "program": "dft", "known_error": "On oxides and halides in our tests, it missed measured formation enthalpies by 0.07 eV per atom and volumes by 1% on average. Its competing phases and elements may have used any of our builds. Put on one zero, their energies agreed within 0.13 meV per atom in nine of ten, but about one magnetic run in fifty ended in another state."}, "notes": ["A learned potential took the relaxation's first steps, and DFT finished it. No distortion of lower symmetry was looked for, except any that an order of spins or orbitals brings, so the crystal may be unstable against one.", "The values with spin–orbit coupling rest on a further run, with no atom moved. All the others leave it out.", "The hull is built from a list of measured and predicted phases of these elements, in the same method. Most of those were relaxed by a learned potential and then loosely by DFT, which in a few left the potential's cell as it was.", "In our tests the cohesive energies of 22 transition metals missed by 0.4 eV per atom on average, and a compound carries its elements' errors in proportion.", "A label such as Na1 counts that element's sites, in the structure's order.", "The formation energy is relative to bcc Rb, bcc Na, hcp Re and O₂ molecules.", "Our list of phases has no other structure of this formula, so none was compared.", "The gap in r²SCAN is typically 20 to 30% too narrow, by our tests."], "values": {"formation_energy_eV_per_atom": -1.814, "energy_above_hull_meV_per_atom": 43, "cohesive_energy_eV_per_atom": 4.26, "band_gap_eV": 2.57, "gap_is_direct": false, "least_direct_gap_eV": 2.58, "density_g_per_cm3": 4.93, "volume_Å3_per_atom": 14.65, "magnetic_order": "none", "formation_energy_with_spin_orbit_eV_per_atom": -1.809, "band_gap_with_spin_orbit_eV": 2.52, "least_direct_gap_with_spin_orbit_eV": 2.52, "dimensions_of_bonding": 3, "is_polar": false, "nearest_neighbours_Å": {"Re–O": 1.87, "Na–O": 2.37, "Rb–O": 2.67}, "neighbours": {"Rb": "6 O (2 at 2.67, 2 at 2.79 and 2 at 2.82 Å)", "Na1": "4 O at 2.37 Å [NaO₄, flat, with angles of 69, 111 and 180°]", "Na2": "6 O (2 at 2.37, 2 at 2.48 and 2 at 2.52 Å)", "Re": "6 O (2 at 1.87 and 4 at 1.90 Å) [ReO₆ octahedron]", "O1": "1 Re at 1.87 Å, 2 Na at 2.37 Å and 2 Rb at 2.67 Å", "O2": "1 Re at 1.90 Å, 3 Na (1 at 2.37, 1 at 2.48 and 1 at 2.52 Å) and 2 Rb at 2.79 and 2.82 Å"}, "shortest_distances_of_other_pairs_Å": {"Rb–Rb": 3.28, "Na–Re": 3.3, "Rb–Na": 3.3, "Na–Na": 3.38, "Rb–Re": 3.71}, "lowest_mixture_of_other_formulas": [{"formula": "Na5ReO6", "space_group": "C2/m", "share_of_atoms": 0.6, "formation_energy_eV_per_atom": -1.912, "structure_is_from": "the Materials Project"}, {"formula": "Rb5ReO6", "space_group": "C2/m", "share_of_atoms": 0.4, "formation_energy_eV_per_atom": -1.776, "structure_is_by_analogy": true}], "energy_above_that_mixture_meV_per_atom": 43}, "structure": {"cell": {"a": 5.78, "b": 10.392, "c": 6.466, "beta": 115.15}, "sites": [["Rb", "4g", 0, 0.3251, 0], ["Na", "2a", 0, 0, 0], ["Na", "4h", 0, 0.1659, 0.5], ["Re", "2d", 0, 0.5, 0.5], ["O", "4i", 0.3033, 0, 0.6673], ["O", "8j", 0.2179, 0.371, 0.6952]], "relaxed_in": "r²SCAN", "before_relaxation": {"source": "a calculated one from the Open Quantum Materials Database", "space_group": "C2/m", "cell": {"a": 5.783, "b": 10.409, "c": 6.379, "beta": 114.11}, "sites": [["Rb", "4g", 0, 0.323, 0], ["Na", "2a", 0, 0, 0], ["Na", "4h", 0, 0.1656, 0.5], ["Re", "2d", 0, 0.5, 0.5], ["O", "4i", 0.2987, 0, 0.6731], ["O", "8j", 0.2172, 0.3699, 0.6964]]}}, "notes_on_the_results": {"notes": ["Through its 4 O, Na1 shares edges with 2 Re, and corners with 8 Na (Na–O–Na 98 to 156°). Through its 6 O, Na2 shares edges with 3 Na and 3 Re, and corners with 4 Na (Na–O–Na 98 to 156°). Through its 6 O, Re shares edges with 8 Na. That count leaves out Rb.", "No moments survive from a start with parallel spins.", "The band gap is indirect, from the zone-boundary point k = (0.5, 0.5, −0.5) to the zone-boundary point k = (0, 1, 0). The least direct gap lies at the zone-boundary point k = (0.5, 0.5, −0.5). Here k is in the reciprocal axes of the conventional cell."]}, "run_times": {"relaxation_and_ground_state": ["The learned potential PET-MAD, first guess at the structure, which DFT may not use (12 atoms): 19 s on 4 vCPUs (AMD EPYC).", "r²SCAN single point, 3 runs (12 atoms): from 7 s (36 k-points) to 30 s (240 k-points) on 4 vCPUs (Intel Xeon), summing to 57 s.", "r²SCAN relaxation (12 atoms, 4×4×4 k-mesh, 5 steps): 18 s on 4 vCPUs (Intel Xeon).", "r²SCAN single point with band energies (12 atoms, 4×4×4 k-mesh, bands at 136 k-points): 12 s on 16 vCPUs (Intel Xeon).", "r²SCAN single point with band energies, 2 runs (12 atoms, 4×4×4 k-mesh): 10 s (bands at 10 k-points) and 15 s (bands at 57 k-points) on 4 vCPUs (Intel Xeon).", "r²SCAN+SOC single point with band energies (12 atoms, 36 k-points, bands at 10 k-points): 9 s on 16 vCPUs (Intel Xeon).", "Together these used 14 vCPU-minutes."]}}